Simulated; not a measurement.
{"formula": "CaH2", "space_group": "Pnma", "property": "point defect", "of": {"defect": "interstitial Ca"}, "method": {"name": "HSE06 supercell at one k-point, with the atoms held where r²SCAN left them after a search in PBEsol, and corrected for its size", "program": "VASP 6.6.1, with our DFT code for the band gap and the permittivities, and pydefect 0.10.1 for the correction"}, "notes": ["Charges from +2 to −4 were calculated, in a supercell of 72 atoms whose images lie 9.6 Å apart. There, at one mean-value k-point, away from Γ, VASP relaxed 20 defect structures with PBEsol, and then, with r²SCAN, the best at each charge that the defect held. A relaxation stops, often at its first step in the second functional, once it is predicted to gain under 4 meV more in the first or 8 meV in the second, and that gain is counted. One that runs out of steps may have up to 50 meV left. The size correction (after Kumagai and Oba) uses a static permittivity of 10.5 to 11.1 by axis.", "Only its likeliest places were calculated, so a lower one may have been missed. Only the nearest neighbours are listed, so longer bonds may be left out.", "The remaining notes are on the crystal's structure and ground state.", "The gap in r²SCAN is typically 20 to 30% too narrow, by our tests."], "caution": "Some of these results are doubtful; see the notes after them.", "structure": {"cell": {"a": 5.888, "b": 3.555, "c": 6.759}, "sites": [["Ca", "4c", 0.2392, 0.25, 0.1111], ["H", "4c", 0.3557, 0.25, 0.4278], ["H", "4c", 0.4737, 0.25, 0.8238]], "relaxed_in": "r²SCAN", "starting_structure": "a measured one from the Crystallography Open Database"}, "values": {"host_band_gap_eV": 4.05, "stable_charges": null, "transition_levels": [{"charges": "+2/+1", "above_valence_band_eV": 3.02, "below_conduction_band_eV": 1.04}, {"charges": "+1/0", "above_valence_band_eV": 3.29, "below_conduction_band_eV": 0.76}]}, "ground_state": {"method": "r²SCAN", "program": "our DFT code", "energy_above_hull_meV_per_atom": 0, "magnetic_order": "none"}, "notes_on_the_results": {"notes": ["VASP then ran HSE06 on five of the defect's structures and on the perfect cell, with the atoms held. Those are the states that were stable in r²SCAN or might become so, and the hybrid hasn't tested any other charge. The valence-band top is the perfect cell's highest level, moved by r²SCAN's step from its k-point to the true top, and the gap of 4.1 eV is HSE06's by our DFT code.", "The study in r²SCAN has these doubts. A charge more negative than 0 would be unusual for this defect, and isn't counted. A separate search, for the crystal's doping limits, found this defect lower, with a formation energy at the valence-band top of −1.55 eV at a charge of +3. So which charges are stable isn't settled, nor is any level or energy that this undercuts. Whether a charge more negative than 0 is stable isn't known, since that turns on an energy that this method can't give. The hybrid ran only on its structures, so a level beside a charge of +3 and −1 isn't settled here either.", "As the Fermi level rises through the gap, the defect's charge seems to go from +2 to +1, then 0, then −1. (+2/+1) lies 3.02 eV above the valence-band top and 1.04 eV below the conduction-band bottom. (+1/0) lies 3.29 eV above the valence-band top and 0.76 eV below the conduction-band bottom. (0/−1) isn't settled, and came out 3.79 eV above the valence-band top and 0.26 eV below the conduction-band bottom.", "Counting from the valence-band top, the study from r²SCAN's energies, in the same gap, has (+2/+1) at 2.92 eV; (+1/0) at 3.15 eV; (0/−1) at 3.69 eV. Not all of that study's levels are settled.", "At a charge of +2, it has 7 H at 2.00 to 2.28 Å, and one H atom has moved 1.2 Å away from it. At a charge of +1, with one unpaired electron and 52% of the atoms' spin on two Ca, it has 7 H at 2.03 to 2.47 Å, and one H atom has moved 1.0 Å away from it. At a charge of 0, it has 5 H at 2.03 to 2.20 Å, and one H atom has moved 0.7 Å away from it. At a charge of −1, with one unpaired electron and 65% of the atoms' spin on three Ca, it has 5 H at 2.05 to 2.19 Å, and one H atom has moved 0.8 Å away from it.", "At a charge of −1 the defect has more electrons than its kind usually holds. The extra electrons may be trapped on the host's atoms beside it, and no run shows whether they would be lower if trapped far away.", "In r²SCAN another spin lay about as low at a charge of 0. The hybrid wasn't run with that spin, so such a charge may be more stable than it seems here.", "HSE06 often makes so wide a gap too narrow, by a few tenths of an eV or, in the widest, by over 2 eV, so levels may lie further from one edge or both than is given, and one just inside the true gap may be missed.", "The remaining notes are on the crystal's structure and ground state.", "Only estimates put some other structures of this formula higher, so one may still be lower. They rest partly on a stored DFT result in VASP's r²SCAN, shifted by a fit to the scale of our DFT code's r²SCAN, and partly on a structure that a learned potential relaxed, and DFT didn't."], "on_the_method": {"known_error": "This sort of defect wasn't checked systematically, but donors' levels deeper than 0.1 eV were 0.3 eV from measured ones on average, and anion vacancies' 0.5 eV."}}, "run_times": {"this_property": ["Our DFT code, r²SCAN single point (12 atoms, 60 k-points): 5 s on 4 vCPUs (AMD EPYC).", "Our DFT code, HSE06 single point with band energies (12 atoms, 54 k-points, bands at 5 k-points): 27 s on 16 vCPUs (AMD EPYC).", "Our DFT code, r²SCAN single point with band energies (12 atoms, 160 k-points, bands at 4 k-points): 8 s on 4 vCPUs (AMD EPYC).", "Our DFT code, r²SCAN DFPT Γ-point phonons, permittivity and Born charges with their ground state (12 atoms, 60 k-points, further k-points of its own for the field's response): 12 s on 16 vCPUs (AMD EPYC).", "pydefect, finite-size charge corrections, 25 runs: 2 to 3 s each on 4 vCPUs (AMD EPYC), summing to 57 s.", "Its runs, timed or not, include those on the perfect crystal, and the semilocal search for the defect's structures."]}}